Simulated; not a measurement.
{"material": "ZrNI on ZrSSe", "family": "stacked monolayers of unlike semiconductors", "design": {"first": "ZrSSe", "second": "ZrNI"}, "what": "The band offsets of one monolayer on another. The barrier for an electron is the second sheet's conduction edge less the first's, and for a hole the first's valence edge less the second's. Where a sheet's two faces are of different elements, the one named last faces the other sheet. A polar sheet's free structure may be given either way up. No sheet's stability was tested. Structures are Cartesian, in Å.", "method": "Each free sheet is relaxed in r²SCAN+rVV10 within its structure type, after a rough relaxation in PBEsol. Its band edges against the vacuum are HSE06's, with r²SCAN's shift by spin–orbit coupling. A slightly strained common cell, relaxed in r²SCAN+rVV10, adds the dipole that joining makes. It stands for a twisted or incommensurate stack, on which the spacing and binding depend. The sheets' mixing of states and screening of each other are left out, as are excitons, and an alloy is one ordered cell. All is in VASP, without spin polarisation.", "check_against_measurements": {"summary": "No barrier for electrons was scored against a measurement in this family. Five between dichalcogenides of Mo, W or Pt were missed by 0.07 eV on average (Baranowski 2017, Li 2021, Catanzaro 2023, Zhao 2024, Zhang 2025). The one that was found for another sheet, from MoS₂ into BN, is converted from two measurements for holes that disagree (Xing 2020, Huberich 2026), and the calculation is 1.3 eV under their mean. The barrier for holes failed its check, mostly through doubtful measurements that it missed by up to 2.8 eV, as from WSe₂ into SnS₂ (Zribi 2019). It was 0.4 to 0.5 eV too small into BN from three dichalcogenides (Ulstrup 2019, Sushko 2020, Magorrian 2022), and 0.4 too large from MoSe₂ into PbI₂ (Xiao 2020). From WS₂ into GaS it is 0.97 eV, against 0.58 for stoichiometric GaS and 0.92 for a sulphur-poor film (Lu 2021). The least change below is a guess from those misses. No binding energy was checked.", "properties": {"barrier for electrons": {"bar": "unchecked", "least_change_taken_as_resolved": "0.6 eV"}}, "failed": {"barrier for holes": "an error in a change of 1.12 eV, against a bar of 0.35 and 1.07 for predicting no change, mostly through three doubtful measurements among nine"}}, "first": {"name": "ZrSSe", "formula": "ZrSeS", "structure_type": "octahedra, like CdI₂", "edges_against_the_facing_vacuum_eV": {"r2SCAN": {"valence": -6.253, "conduction": -5.174}, "HSE06": {"valence": -6.505, "conduction": -5.016}, "HSE06_with_spin_orbit_shift": {"valence": -6.389, "conduction": -5.012}}, "edges_in_this_cell's_zone": ["Γ", "M"], "gap_eV": 1.376, "least_direct_gap_eV": 1.981, "vacuum_rise_from_far_to_facing_side_eV": 0.084, "before_relaxing": {"symbols": ["S", "Zr", "Se"], "cell": [[3.6751, 0.0, 0.0], [-1.83755, 3.18273, 0.0], [0.0, 0.0, 17.151943]], "positions": [[-0.0, 2.12182, 7.0], [0.0, 0.0, 8.450097], [1.83755, 1.06091, 10.151943]]}, "relaxed": {"symbols": ["S", "Zr", "Se"], "cell": [[3.73564, 0.0, 0.0], [-1.86782, 3.235159, 0.0], [0.0, 0.0, 17.006284]], "positions": [[-0.0, 2.156773, 7.0], [-0.0, 0.0, 8.38677], [1.86782, 1.078386, 10.006284]]}}, "second": {"name": "ZrNI", "formula": "ZrNI", "structure_type": "like β-ZrNCl", "edges_against_the_facing_vacuum_eV": {"r2SCAN": {"valence": -5.432, "conduction": -4.397}, "HSE06": {"valence": -5.728, "conduction": -4.191}, "HSE06_with_spin_orbit_shift": {"valence": -5.343, "conduction": -4.175}}, "edges_in_this_cell's_zone": ["Γ", "K"], "gap_eV": 1.168, "least_direct_gap_eV": 2.398, "vacuum_rise_from_far_to_facing_side_eV": -0.0, "before_relaxing": {"symbols": ["I", "Zr", "N", "N", "Zr", "I"], "cell": [[3.62, 0.0, 0.0], [-1.81, 3.135012, 0.0], [0.0, 0.0, 21.206068]], "positions": [[1.81, 1.045004, 7.0], [0.0, 0.0, 9.303034], [-0.0, 2.090008, 9.753034], [0.0, 0.0, 11.453034], [-0.0, 2.090008, 11.903034], [1.81, 1.045004, 14.206068]]}, "relaxed": {"symbols": ["I", "Zr", "N", "N", "Zr", "I"], "cell": [[3.727446, 0.0, 0.0], [-1.863723, 3.228063, 0.0], [0.0, 0.0, 20.955264]], "positions": [[1.863723, 1.076021, 7.0], [0.0, -0.0, 9.203664], [0.0, 2.152042, 9.609057], [0.0, -0.0, 11.346207], [0.0, 2.152042, 11.7516], [1.863723, 1.076021, 13.955264]]}}, "alignment": "type II, with electrons in ZrSSe and holes in ZrNI, 0.46 eV apart", "barriers_from_first_into_second_eV": {"electron": 0.711, "hole": -0.919}, "stack": {"principal_strains": [[-0.0011, -0.0011], [0.0011, 0.0011]], "spacing_A": 3.617, "rigid_binding_meV_per_A2": 14.34, "rise_of_second_sheet_by_the_dipole_eV": -0.127, "before_relaxing": {"symbols": ["S", "Zr", "Se", "S", "Zr", "Se", "S", "Zr", "Se", "S", "Zr", "Se", "S", "Zr", "Se", "S", "Zr", "Se", "S", "Zr", "Se", "I", "Zr", "N", "N", "Zr", "I", "I", "Zr", "N", "N", "Zr", "I", "I", "Zr", "N", "N", "Zr", "I", "I", "Zr", "N", "N", "Zr", "I", "I", "Zr", "N", "N", "Zr", "I", "I", "Zr", "N", "N", "Zr", "I", "I", "Zr", "N", "N", "Zr", "I"], "cell": [[9.872741, 0.0, 0.0], [-4.93637, 8.550044, 0.0], [0.0, 0.0, 27.435548]], "positions": [[4.231174, 0.81429, 7.0], [6.346762, 1.221435, 8.38677], [4.936371, 2.850015, 10.006284], [3.525978, 4.478595, 7.0], [5.641566, 4.88574, 8.38677], [4.231175, 6.51432, 10.006284], [0.705195, 2.035725, 7.0], [2.820783, 2.44287, 8.38677], [1.410392, 4.07145, 10.006284], [2.820783, 8.142899, 7.0], [0.0, 0.0, 8.38677], [8.462349, 1.62858, 10.006284], [-0.0, 5.70003, 7.0], [2.115587, 6.107175, 8.38677], [0.705196, 7.735754, 10.006284], [7.051957, 3.25716, 7.0], [-0.705196, 3.664305, 8.38677], [-2.115587, 5.292885, 10.006284], [-3.525979, 6.921464, 7.0], [-1.410392, 7.328609, 8.38677], [2.115588, 0.407145, 10.006284], [0.31, 5.87003, 20.435548], [1.720391, 7.498609, 18.231884], [2.425587, 5.462885, 17.826491], [1.720391, 7.498609, 16.089341], [2.425587, 5.462885, 15.683948], [0.31, 5.87003, 13.480284], [3.130783, 3.42716, 20.435548], [4.541174, 5.05574, 18.231884], [5.24637, 3.020015, 17.826491], [4.541174, 5.05574, 16.089341], [5.24637, 3.020015, 15.683948], [3.130783, 3.42716, 13.480284], [5.951566, 0.98429, 20.435548], [7.361957, 2.61287, 18.231884], [8.067153, 0.577145, 17.826491], [7.361957, 2.61287, 16.089341], [8.067153, 0.577145, 15.683948], [5.951566, 0.98429, 13.480284], [6.656762, 4.648595, 20.435548], [-1.805587, 6.277175, 18.231884], [-1.100392, 4.24145, 17.826491], [-1.805587, 6.277175, 16.089341], [-1.100392, 4.24145, 15.683948], [6.656762, 4.648595, 13.480284], [-0.395196, 2.205725, 20.435548], [1.015196, 3.834305, 18.231884], [1.720391, 1.79858, 17.826491], [1.015196, 3.834305, 16.089341], [1.720391, 1.79858, 15.683948], [-0.395196, 2.205725, 13.480284], [-2.510783, 8.312899, 20.435548], [3.835979, 1.391435, 18.231884], [-0.395196, 7.905754, 17.826491], [3.835979, 1.391435, 16.089341], [-0.395196, 7.905754, 15.683948], [-2.510783, 8.312899, 13.480284], [3.835979, 7.091464, 20.435548], [0.31, 0.17, 18.231884], [5.951566, 6.68432, 17.826491], [0.31, 0.17, 16.089341], [5.951566, 6.68432, 15.683948], [3.835979, 7.091464, 13.480284]]}, "relaxed": {"symbols": ["S", "Zr", "Se", "S", "Zr", "Se", "S", "Zr", "Se", "S", "Zr", "Se", "S", "Zr", "Se", "S", "Zr", "Se", "S", "Zr", "Se", "I", "Zr", "N", "N", "Zr", "I", "I", "Zr", "N", "N", "Zr", "I", "I", "Zr", "N", "N", "Zr", "I", "I", "Zr", "N", "N", "Zr", "I", "I", "Zr", "N", "N", "Zr", "I", "I", "Zr", "N", "N", "Zr", "I", "I", "Zr", "N", "N", "Zr", "I"], "cell": [[9.872741, 0.0, 0.0], [-4.93637, 8.550044, 0.0], [0.0, 0.0, 27.582022]], "positions": [[4.229631, 0.815892, 7.000308], [6.346934, 1.220922, 8.388231], [4.937085, 2.850082, 10.013886], [3.527972, 4.478938, 7.000157], [5.641827, 4.8862, 8.389034], [4.232853, 6.512001, 10.003781], [0.706676, 2.034843, 7.0], [2.820319, 2.443177, 8.388972], [1.409124, 4.071564, 10.013408], [2.820696, 8.145152, 7.00009], [9.3e-05, -7.5e-05, 8.38945], [8.459915, 1.62689, 10.008941], [0.00029, 5.700058, 7.001833], [2.115913, 6.107639, 8.389651], [0.705248, 7.735135, 10.012734], [7.051496, 3.254848, 7.000298], [-0.70482, 3.663464, 8.389425], [-2.112816, 5.294616, 10.009846], [-3.527804, 6.920396, 7.000067], [-1.411218, 7.328751, 8.389391], [2.113834, 0.40988, 10.004062], [0.309985, 5.869989, 20.58199], [1.720585, 7.498549, 18.378151], [2.425538, 5.462922, 17.972568], [1.720006, 7.498243, 16.235943], [2.42542, 5.46332, 15.830948], [0.309098, 5.869484, 13.622576], [3.130742, 3.427177, 20.58194], [4.541095, 5.055616, 18.378067], [5.245948, 3.019917, 17.973236], [4.540821, 5.055814, 16.236341], [5.246448, 3.019622, 15.831117], [3.131384, 3.427312, 13.623941], [5.951598, 0.984294, 20.581929], [7.361818, 2.613202, 18.377215], [8.067259, 0.577458, 17.972925], [7.362252, 2.612853, 16.235697], [8.067573, 0.576816, 15.831368], [5.951825, 0.985352, 13.623608], [6.656766, 4.6486, 20.581972], [-1.805482, 6.276956, 18.378309], [-1.100213, 4.241462, 17.972653], [-1.805506, 6.277122, 16.236105], [-1.100407, 4.241949, 15.831483], [6.653974, 4.646617, 13.626757], [-0.395244, 2.205687, 20.581919], [1.016179, 3.834016, 18.377951], [1.720387, 1.798043, 17.972796], [1.01531, 3.834775, 16.236301], [1.719803, 1.798785, 15.831184], [-0.39188, 2.20703, 13.627268], [-2.510748, 8.312957, 20.582022], [3.836123, 1.391079, 18.378114], [-0.395223, 7.905731, 17.973209], [3.835882, 1.391452, 16.235895], [-0.395675, 7.905993, 15.831899], [-2.509356, 8.309705, 13.632111], [3.83597, 7.091344, 20.581871], [0.310754, 0.170513, 18.378082], [5.951677, 6.684431, 17.972611], [0.310053, 0.170148, 16.236205], [5.951387, 6.683975, 15.831997], [3.833933, 7.094655, 13.632111]]}}, "run_times": ["r²SCAN+rVV10 relaxation of a free sheet in VASP, on 9×9 k-points, 2 runs (3 to 6 atoms): 398 to 434 s each on 16 vCPUs (AMD EPYC).", "r²SCAN and HSE06 bands of a free sheet in VASP, on 12×12 k-points, 2 runs (3 to 6 atoms): 125 to 520 s each on 16 vCPUs (AMD EPYC, Intel Xeon).", "r²SCAN bands of a free sheet with spin–orbit coupling in VASP, on 24×24 k-points, 2 runs (3 to 6 atoms): 272 s each on 16 vCPUs (AMD EPYC, Intel Xeon).", "r²SCAN+rVV10 search for the stack's spacing in VASP, on 3×3 k-points (63 atoms): 2,559 s on 16 vCPUs (AMD EPYC).", "r²SCAN+rVV10 relaxation of the stack in VASP, on 3×3 k-points (63 atoms): 2,465 s on 16 vCPUs (AMD EPYC).", "r²SCAN+rVV10 energy and dipole of the stack in VASP, on 3×3 k-points (63 atoms): 3,008 s on 16 vCPUs (AMD EPYC).", "r²SCAN+rVV10 energy and dipole of the stack's lower sheet in VASP, on 3×3 k-points (21 atoms): 630 s on 16 vCPUs (AMD EPYC).", "r²SCAN+rVV10 energy and dipole of the stack's upper sheet in VASP, on 3×3 k-points (42 atoms): 1,108 s on 16 vCPUs (AMD EPYC)."]}